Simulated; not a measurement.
{"series": "Permittivity and gap: Ruddlesden–Popper Sr₅Ti₄O₁₃ with 1 M for Sr in 2 formula units, stress-free", "what_changes": "M", "about": "These values are gathered from the members' own records, and the series may have further members that aren't given here. A pair of members is compared in the methods that have both. The methods disagree on it if two put it in opposite orders, each by more than any stated margin, and it's otherwise too close to tell if one is within that margin. Signs are counted likewise. A percentage is null where the mean size is within the margin. Agreement between methods doesn't show that they're right.", "quantities": [{"quantity": "1000 over the mean static permittivity", "methods_and_checks": ["DFT in VASP at 0 K, in small ordered cells, from structures that the learned potential PET-MAD proposed. Each functional has its own relaxations. A ferroelectric cell's permittivity is that of one frozen domain. So a dopant or strain that makes it more polar can lower it here, and yet raise it at room temperature, by bringing the Curie point nearer. No such permittivity has a check against measurements. Of the checks against measurements that bear on such cells, r²SCAN+rVV10 passed 2 and missed 3, as the members' records say. It missed the check of changes with doping and alloying. A doped cell is one arrangement in one shape of cell, either of which can decide the sign of a change."], "agreement": {"margin": 0.3, "all methods": {"on_each_pair's_order": {"agree": 0, "disagree": 2, "too_close_to_tell": 1}}, "LDA against r²SCAN+rVV10": {"on_each_pair's_order": {"agree": 3, "disagree": 0}, "mean_difference": 2.7, "mean_absolute_difference_as_percent_of_the_mean_size": 114.1}}}, {"quantity": "the permittivity between fields of ±1 MV/cm along the most polarisable axis", "methods_and_checks": ["DFT in VASP at 0 K, in small ordered cells, from structures that the learned potential PET-MAD proposed. Each functional has its own relaxations. Of the checks against measurements that bear on such cells, r²SCAN+rVV10 passed none and missed 1, as the members' records say. A doped cell is one arrangement in one shape of cell, either of which can decide the sign of a change."], "agreement": {"margin": 4.8, "all methods": {"on_each_pair's_order": {"agree": 2, "disagree": 0, "too_close_to_tell": 1}}, "LDA against r²SCAN+rVV10": {"on_each_pair's_order": {"agree": 2, "disagree": 0, "too_close_to_tell": 1}, "mean_difference": -18.3, "mean_absolute_difference_as_percent_of_the_mean_size": 10.6}}}, {"quantity": "the gap, in eV", "methods_and_checks": ["DFT in VASP at 0 K, in small ordered cells, from structures that the learned potential PET-MAD proposed. Each functional has its own relaxations, but for the hybrids and any G₀W₀, which are on the r²SCAN+rVV10 structures. Of the checks against measurements that bear on such cells, HSE06 passed 1 and missed none, as the members' records say. A doped cell is one arrangement in one shape of cell, either of which can decide the sign of a change."], "agreement": {"margin": 0.02, "all methods": {"on_each_pair's_order": {"agree": 3, "disagree": 0}}, "LDA against r²SCAN+rVV10": {"on_each_pair's_order": {"agree": 3, "disagree": 0}, "mean_difference": -0.393, "mean_absolute_difference_as_percent_of_the_mean_size": 19.2}, "HSE06 against r²SCAN+rVV10": {"on_each_pair's_order": {"agree": 3, "disagree": 0}, "mean_difference": 1.03, "mean_absolute_difference_as_percent_of_the_mean_size": 50.2}, "dielectric-dependent hybrid against r²SCAN+rVV10": {"on_each_pair's_order": {"agree": 3, "disagree": 0}, "mean_difference": 1.06, "mean_absolute_difference_as_percent_of_the_mean_size": 51.7}}}]}